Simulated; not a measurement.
{"film": "amorphous In–Ga–Zn oxide (In:Ga:Zn = 1:2:1)", "defect": "a proton", "series": "Protons in whole cells of amorphous In–Ga–Zn oxides, from film to film", "method": "Plane-wave PAW DFT in our DFT code, at the one k-point (¼, ¼, ¼) and at the film's own fixed lattice. r²SCAN found the structures, with the middle of a smooth cutoff at 330 eV in the searches and then at 540 eV. HSE06, DD-PBE0 and HISS are single points at those structures, at 510 eV. DD-PBE0 has 1/ε∞ = 0.287 of exact exchange, by the film's calculated ε∞, and HISS is a double range-separated hybrid. An even number of electrons was relaxed without spin, and then tested for a lower magnetic state in r²SCAN, but not in the hybrids. \"HSE06, relaxed\" has each structure converged again in HSE06. The search alone was at the k-point (½, ½, ½). A site is named by the metals about its O in the perfect film. The proton was relaxed from three starts on every O, and from more on the lower ones, with no anneal of the film. The hydride was relaxed in holes throughout the cell, and again about the lowest. A minimum or a hop wasn't kept if its atoms that move over 0.5 Å are 20 or more, and form a chain across the cell, and so join their own images. A glass can relax for good when it's disturbed. So at low or limiting minima the defect was undone and the film relaxed, and any gain of over 0.05 eV was added back there, and at each minimum that is nearer to that film than to the first. That test can miss a gain, so a low site may still owe some of its depth to one. It can also find a gain that a form hadn't taken, which puts that form too high. At −1, H was also searched throughout the cell as a hydroxyl beside two electrons that metals trap, mostly by drawing two metals together as the O between them made way. That search was at (¼, ¼, ¼), and passed over any form whose undoing left the glass itself lower. Each such form has its own correction for images. It had no hops, so how fast it arises is unknown. The table's energies are r²SCAN single points at 540 eV on the search's structures. An O's lowest minimum may also be one that the search for hops came upon, and the low sites were searched hardest. The cell's lowest were relaxed again at 540 eV. A linear fit of ours, of the hybrids' energies to interatomic distances, then picked any further minima of charge +1 that a hybrid might put under the lowest, and up to three of those were converged too. One was passed over if it lay in another relaxed film, or if its own or a neighbour's undoing showed a gain in r²SCAN, or by that fit one of over half its depth in a hybrid. No value is the fit's. A formation energy has the Fermi level at the same method's conduction edge, with the atoms at rest, counts O from ½O₂ and H from ½H₂, and has Kumagai and Oba's correction for a charge's images, as the mean over the cell's converged structures at that charge. The level is the Fermi level at which the lowest forms that were found at the two charges tie, wherever they lie in the cell. It's counted from that edge, so one in the gap is negative. Lengths, charges and harmonic wavenumbers are r²SCAN's. In, Ga and Zn count as bonded to O within 2.65, 2.35 and 2.5 Å, and to H within 2.45, 2.2 and 2.25. A bond to O is broken or made if it passes that by 0.15 Å on both sides.", "film's_making": "The film is modelled by 8 cubic, periodic and stoichiometric cells of 171 atoms, with no surface and no hydrogen of their own. A learned potential cooled each from a melt, at 10 K/ps from 1,900 to 700 K, at no pressure. r²SCAN relaxed the cells to zero pressure, though a cube keeps a shear stress of about 1 GPa, and aged them: it put a vacancy (neutral, and +2) or a proton at each O, or a hydride beside each metal atom, relaxed, undid that and relaxed again, and kept any form that was over 0.04 eV lower with no O–O or metal–metal bond. A wider search can still find lower ones. A sputtered or ALD film isn't made so, and its structure may differ.", "known_errors": "In six cells of different compositions, r²SCAN's search for the proton went on with more starts at every O and about 70% more hops, which lowered the lowest site in one, by 0.06 eV. An anneal by a learned potential, of 32 ps at up to 900 K, then led to a deeper site in two, by 0.12 and 0.18 eV (9 and 15% of the long-range barrier), or in all six, by up to 0.5, if changes that span the cell count. None of those cells was of lowered density. Some of a site's depth in a hybrid may be a gain of the film's that r²SCAN lacks. The remaining tests were of defects at single sites in such films. Forms in five compositions were relaxed again in cells eight times as large, in r²SCAN at the lower cutoff and with no new search. Some bare vacancies then gave their electrons to the band, and fell by 0.4 to 1.5 eV (30% of r²SCAN's gap or more), so the small cell can hold forms that a film wouldn't. They were all three neutral ones whose filled level lay within 0.3 eV of the conduction edge, three of 13 from there to 0.7, and seven of nine at +1 within 0.6, but none of 13 deeper forms. With electrons kept at the defect, 39 levels moved by 0.05 eV (root mean square; 4% of that gap), and 81 formation energies by 0.06, but 20 others, in which more than five atoms move over 0.5 Å, by 0.18 (15%). At the same structures, 16 r²SCAN levels differed in VASP by 0.04 eV, and 40 formation energies by 0.07 (root mean squares; 3 and 5% of the gap). From each method's conduction edge, 29 levels lay on average 0.57 eV higher in r²SCAN than in the RPA with G₀W₀'s edge, and 0.40 higher in HSE06 (19 and 14% of G₀W₀'s gap). DD-PBE0's and HISS's differed from the RPA's by 2 and 5% of it (root mean squares), though their gaps are 17% wider. Those tests were made before the hydroxyl was searched at −1. With about twice the starts its energy stayed within 0.05 eV at 17 of 24 sites, fell at six, by up to 0.3 eV (about 25% of r²SCAN's gap), and rose at one, by 0.4. A site then also starts from the whole cell's other minima, which lowered about one in eight, by a median of 0.3 eV and up to 1.2. Others may be missed by as much. In cells eight times as large, 20 forms with two electrons trapped beside one H were relaxed again too. Five of the nine whose filled level lay over r²SCAN's conduction edge or within 0.3 eV of it gave them to the band, but none of 11 deeper ones. With their electrons kept, their levels moved by 0.05 eV (root mean square; 3% of r²SCAN's gap). With the hydroxyl, 13 r²SCAN levels differed in VASP by 0.02 eV (2% of the gap), and 11 lay on average 0.57 eV over the RPA's, HSE06's 0.36 over, DD-PBE0's 0.04 under and HISS's 0.06 over (19, 12, 1 and 2% of G₀W₀'s gap). The correction for images puts its whole charge at the H, which by a model of two point charges lowers its level by about 0.02 eV.", "lab_check": "We found no measured thermodynamic level or formation energy of this defect in an amorphous film, so those and their trends with composition are unchecked. r²SCAN and HSE06 make H a shallow donor in crystalline ZnO, In₂O₃ and β-Ga₂O₃, as H or muonium is observed to be, while DD-PBE0 and HISS put its (+1/−1) level 0.3 eV under β-Ga₂O₃'s conduction edge. In dense amorphous InGaZnO₄ each method makes the lowest H⁺ stabler than the lowest H⁻ up to the conduction edge, in all eight cells, and in HSE06 no neutral atom was stable at any of 58 sites, as measured carriers and muons imply. A hydroxyl beside two trapped electrons, which was searched after that check, is stabler than the cell's lowest H⁺ at the edge in one of them in DD-PBE0 and HISS, and in none in r²SCAN or HSE06. With no bar set, H⁻'s filled level there (at the 50 or so sites where it stood out from the valence band) was on average 27% shallower in HSE06 than a measured state that grows with H but may be OH's, and 3 to 6% deeper in HISS and DD-PBE0. Five of hydrogen's harmonic wavenumbers in crystalline ZnO and In₂O₃ were 5.3% from measured ones in r²SCAN (root mean square, with the stretches' anharmonicity taken out), which just misses our bar of 5%. HSE06's gap of amorphous InGaZnO₄ is 21% under measured ones, and DD-PBE0's and HISS's are 8 to 9% over.", "cell": {"name": "cell 7", "atoms": "In18 Ga36 Zn18 O99", "side_Å": 12.81, "film's_density_g/cm³": 5.66, "defects_per_cm³": "5e+20"}, "table_in_r²SCAN": {"columns": "the O and its metals; and at its lowest minimum, H's distances to that O and to the next in Å, the furthest move of an atom of the film in Å, and the energy. Energies are in eV, over the table's lowest.", "rows": ["72 Ga2Zn 0.996 1.74 0.7 1.20", "73 InGa3 0.974 2.02 0.5 0.90", "74 InGa2 0.983 1.72 1.0 0.20", "75 In3Ga 1.050 1.45 0.7 0.85", "76 In2Ga 0.972 2.02 0.7 0.77", "77 InGa2Zn 0.997 1.76 0.6 1.32", "78 InZn3 0.989 1.81 1.3 0.20", "79 Ga3 1.012 1.48 0.8 0.83", "80 GaZn3 0.973 2.46 1.0 1.73", "81 Ga2Zn 1.002 1.83 0.3 1.27", "82 In2Ga2 1.039 1.48 1.3 0.60", "83 InGa2 0.977 2.08 0.6 0.80", "84 InGa2Zn 0.976 1.91 0.6 1.20", "85 Ga2Zn 0.972 2.34 0.3 0.90", "86 Ga2Zn 0.986 1.64 1.1 0.61", "87 In2GaZn 1.038 1.52 0.7 1.07", "88 In4Ga 1.002 1.66 0.8 0.84", "89 In2Ga 0.987 1.93 0.6 0.83", "90 In2Ga 0.989 1.95 0.4 0.35", "91 InGaZn 0.976 2.04 0.6 0.53", "92 InGaZn2 1.017 1.61 0.8 0.56", "93 InGa2 0.971 2.22 0.7 0.62", "94 In2Zn2 0.990 1.68 0.6 0.62", "95 Ga3Zn 1.025 1.46 0.8 0.87", "97 InGa2 1.001 1.63 0.7 0.57", "98 Ga3 1.060 1.42 0.6 0.54", "99 In2GaZn 0.972 2.15 0.6 0.89", "100 InGa2Zn 0.970 2.53 0.8 0.74", "101 In2GaZn 1.055 1.46 1.4 0.73", "102 InGa2 0.996 1.80 0.7 0.66", "103 Ga3 0.984 1.77 1.3 0.61", "104 InGaZn 0.973 2.36 0.6 0.71", "105 Ga3Zn 0.988 1.71 0.6 0.47", "106 Ga2Zn2 0.985 1.69 0.9 0.76", "107 InGa3 1.030 1.48 0.7 1.04", "108 In3Ga 0.967 2.49 0.5 0.80", "109 InGa2 1.019 1.58 0.9 0.55", "110 InGaZn 0.978 2.06 0.1 0.62", "111 Ga3Zn 0.974 2.32 0.6 0.86", "112 In2Ga 0.970 2.35 0.6 0.62", "113 In2GaZn 0.987 1.72 0.8 0.64", "114 InGa2 0.974 2.45 0.2 1.08", "115 Ga3Zn 0.991 1.69 0.7 0.56", "116 InGaZn2 0.984 1.90 0.9 0.75", "117 Ga2Zn2 0.997 1.77 0.5 0.87", "118 InGa2Zn 1.002 1.75 1.0 1.01", "119 InGaZn 1.022 1.53 0.7 0.08", "120 InGaZn 1.013 1.62 0.6 0.36", "121 InGa2 1.053 1.46 1.9 0.42", "122 Ga3 0.987 1.91 0.9 0.83", "123 Ga2Zn 0.972 2.23 0.2 1.68", "124 In2Ga 1.011 1.62 0.7 0.83", "125 Ga2Zn 0.972 2.12 0.8 0.34", "126 InGa2 0.979 1.93 0.3 1.27", "127 In2Ga2 0.988 1.69 0.6 1.02", "128 In2Ga2 0.980 1.89 0.7 0.38", "129 GaZn3 0.985 1.91 0.9 0.63", "130 Ga2Zn 0.971 2.38 0.3 1.43", "131 InGaZn 0.993 1.70 0.6 0.54", "132 Ga2Zn 0.984 2.19 0.4 0.96", "133 In2Ga 0.970 2.25 0.3 0.61", "134 InGaZn 0.973 2.02 0.8 0.03", "135 In2Ga2 1.012 1.55 0.6 0.86", "136 InGa2Zn 1.018 1.63 0.5 0.92", "137 InGa2 0.987 1.92 0.5 0.94", "138 Ga2Zn 0.991 1.84 0.6 1.14", "139 In2GaZn 0.975 2.00 0.8 0.92", "140 In2GaZn 1.000 1.59 0.9 0.18", "141 InGaZn 1.007 1.71 0.6 0.72", "142 Ga3 0.973 2.26 0.9 0.71", "143 InGa2 0.987 1.99 0.4 0.72", "144 In3Zn 0.985 1.80 1.9 0.25", "145 InGaZn 0.989 1.76 0.7 0.56", "146 In2Ga 0.984 1.94 0.6 0.75", "147 Ga2Zn 1.000 1.67 1.9 0.39", "148 InGaZn 0.982 1.83 1.6 0.03", "150 InGaZn 1.021 1.52 0.7 0.40", "151 InGa2 1.005 1.61 1.3 0.13", "152 In2Ga 1.040 1.56 0.8 0.82", "153 In2Zn2 0.986 1.98 1.6 0.71", "154 InGa2 0.976 1.98 0.5 0.47", "155 Ga3 1.004 1.64 1.4 0.58", "156 Ga2Zn 0.976 2.22 0.7 1.11", "157 Ga3Zn 1.026 1.55 0.8 0.98", "158 InGaZn 1.000 1.64 0.7 0.32", "159 Ga2Zn 1.001 1.65 0.5 0.00", "160 InGaZn2 1.049 1.53 1.8 0.48", "161 In2GaZn 1.003 1.59 0.8 0.49", "162 Ga2Zn2 1.036 1.58 1.1 0.93", "163 InGaZn 0.976 2.32 0.7 0.40", "164 In2GaZn 0.971 2.24 0.6 0.66", "165 In2GaZn 0.990 1.77 2.4 0.38", "166 Ga2Zn 0.983 2.08 0.2 1.00", "167 In2GaZn 0.969 2.24 0.8 0.95", "168 In2Zn 0.972 2.40 0.6 0.14", "169 InGaZn 0.973 2.00 0.2 0.65", "170 In2Ga 1.016 1.62 0.6 0.41"], "mean_eV": 0.7, "standard_deviation_eV": 0.34, "mean_by_metals_eV": {"InGaZn": "0.43 at 14 sites", "InGaZn2": "0.60 at 3 sites", "InGa2": "0.65 at 13 sites", "In2Ga": "0.66 at 9 sites", "Ga3": "0.68 at 6 sites", "In2GaZn": "0.69 at 10 sites", "In2Ga2": "0.72 at 4 sites", "Ga3Zn": "0.75 at 5 sites", "Ga2Zn2": "0.86 at 3 sites", "Ga2Zn": "0.93 at 13 sites", "InGa2Zn": "1.04 at 5 sites"}}, "O_on_which_no_minimum_was_kept": {"Ga2Zn": 2}, "cell's_gap_eV": {"r²SCAN": 1.63, "HSE06": 2.77, "DD-PBE0": 3.84, "HISS": 3.74, "HSE06, relaxed": 2.82}, "lowest_at_charge_+1": [{"site": "O 159 (Ga2Zn)", "its_metals_in_the_perfect_film_(and_how_many_O_each_has)": "Ga at 1.84 Å (5 O), Ga at 1.87 Å (4 O), Zn at 2.33 Å (6 O)", "hydrogen_is": "a hydroxyl", "hydrogen": [{"nearest_O_Å": 1.001, "next_O_Å": 1.65, "between_those_O_Å": 2.62, "nearest_O's_metals": "Ga at 1.89 Å (5 O), Ga at 2.05 Å (5 O)", "Bader_charge_e": 0.62}], "H's_wavenumbers_cm⁻¹": [3004, 1248, 997], "film's_change": {"furthest_move": "Ga by 0.52 Å", "move_over_0.5_Å": "1 Ga", "bonds_broken": "1 Zn–O", "bonds_made": "1 Ga–O"}, "atoms_within_3.5_Å_xyz": "H 0.00 0.00 0.00; O -0.71 0.68 0.19; O 1.22 -0.84 -0.73; Ga -2.37 -0.14 -0.20; Ga -0.07 2.20 -1.03; O -1.56 -1.32 -1.48; Zn 0.44 -0.68 -2.50; Zn -0.56 -1.34 2.32; O 1.62 2.22 -0.38; In 2.76 0.52 -0.23; O -2.06 -2.02 0.97; O -0.14 1.35 -2.75; O 0.93 -2.48 1.58; Ga 1.63 -2.64 -0.26; Ga -1.43 -2.91 -0.54", "formation_energy_eV": {"r²SCAN": -0.87, "HSE06": -0.69, "DD-PBE0": -0.26, "HISS": -0.35, "HSE06, relaxed": -0.67}}, {"site": "O 148 (InGaZn)", "its_metals_in_the_perfect_film_(and_how_many_O_each_has)": "Ga at 1.84 Å (4 O), Zn at 1.97 Å (5 O), In at 2.07 Å (5 O)", "hydrogen_is": "a hydroxyl", "hydrogen": [{"nearest_O_Å": 0.982, "next_O_Å": 1.83, "between_those_O_Å": 2.72, "nearest_O's_metals": "Ga at 1.96 Å (4 O), Zn at 2.08 Å (5 O), Zn at 2.27 Å (5 O)", "Bader_charge_e": 0.62}], "H's_wavenumbers_cm⁻¹": [3409, 1050, 814], "film's_change": {"furthest_move": "In by 1.65 Å", "move_over_0.5_Å": "1 In, 1 Zn, 1 Ga and 1 O", "bonds_broken": "2 In–O, 1 Ga–O and 1 Zn–O", "bonds_made": "2 In–O, 2 Ga–O and 4 Zn–O"}, "atoms_within_3.5_Å_xyz": "H 0.00 0.00 0.00; O 0.24 0.43 -0.85; O 0.09 -1.47 1.09; O -1.27 0.58 2.01; Ga -1.16 0.28 -2.21; Zn 0.97 -1.50 -1.82; Zn 0.92 2.38 -0.94; Zn -2.57 0.70 0.60; O 1.59 2.08 0.95; O -2.66 0.27 -1.22; O -0.85 -1.51 -2.50; In 3.00 0.58 0.00; Ga 1.60 -1.54 2.20; Ga -1.13 -1.16 2.68; Ga -0.29 -3.15 0.42; O 2.75 -1.33 -0.96; In 0.25 1.89 2.57; O 2.86 -0.27 1.91", "formation_energy_eV": {"r²SCAN": -0.84, "HSE06": -0.5, "DD-PBE0": -0.01, "HISS": 0.12, "HSE06, relaxed": -0.47}}], "lowest_H⁻_at_charge_−1,_from_170_starts": [{"hydrogen_is": "H on metal", "hydrogen": [{"nearest_O_Å": 2.439, "its_metals": "Ga at 1.58 Å (3 O), Zn at 2.03 Å (4 O)", "Bader_charge_e": -0.41}], "H's_wavenumbers_cm⁻¹": [1812, 912, 601], "film's_change": {"furthest_move": "O by 0.71 Å", "move_over_0.5_Å": "7 O and 2 Ga", "bonds_broken": "1 In–O, 5 Ga–O and 1 Zn–O", "bonds_made": "2 Ga–O and 1 Zn–O"}, "atoms_within_3.5_Å_xyz": "H 0.00 0.00 0.00; Ga 0.86 1.21 0.55; Zn -1.56 -0.11 1.30; O 0.02 -0.44 2.40; O 0.43 2.26 -1.01; O 0.16 -2.76 0.50; O -2.34 -1.55 0.28; O 2.70 0.99 0.44; O -1.75 0.43 -2.40; Ga 1.58 -2.54 -0.59; O 0.45 2.38 1.90; Ga -1.07 2.08 -2.01; O -2.29 1.73 1.23; O -0.06 -2.29 -2.20; Ga -0.60 -0.80 -3.20; Zn 0.44 -2.38 2.34", "formation_energy_eV": {"r²SCAN": 0.59, "HSE06": 0.37, "DD-PBE0": -0.11, "HISS": -0.06, "HSE06, relaxed": 0.33}}, {"hydrogen_is": "H on metal", "hydrogen": [{"nearest_O_Å": 2.431, "its_metals": "Ga at 1.58 Å (3 O), Zn at 1.99 Å (4 O)", "Bader_charge_e": -0.41}], "H's_wavenumbers_cm⁻¹": [1812, 934, 633], "film's_change": {"furthest_move": "Zn by 0.60 Å", "move_over_0.5_Å": "1 Zn", "bonds_broken": "2 Ga–O and 1 Zn–O", "bonds_made": "2 Zn–O"}, "atoms_within_3.5_Å_xyz": "H 0.00 0.00 0.00; Ga 0.87 1.20 0.55; Zn -1.53 -0.08 1.26; O 0.01 -0.44 2.39; O 0.39 2.27 -0.96; O 0.17 -2.73 0.45; O -2.32 -1.52 0.24; O 2.70 1.01 0.38; O -1.80 0.50 -2.37; O -2.21 1.79 1.16; O 0.50 2.33 1.96; Ga -1.12 2.14 -1.93; Ga 1.66 -2.63 -0.56; O -0.11 -2.27 -2.27; Zn 0.43 -2.37 2.30; Ga -0.65 -0.73 -3.19; O 0.98 0.15 -3.33", "formation_energy_eV": {"r²SCAN": 0.66, "HSE06": 0.44, "DD-PBE0": -0.05, "HISS": -0.04, "HSE06, relaxed": 0.4}}], "level_(+1/−1)_with_H⁻_alone_at_−1,_from_the_conduction_edge_eV": {"r²SCAN": 0.73, "HSE06": 0.53, "DD-PBE0": 0.08, "HISS": 0.15, "HSE06, relaxed": 0.5}, "methods_agree_on_its_sign": true, "lowest_hydroxyls_beside_two_trapped_electrons_at_charge_−1,_from_397_starts": [{"hydrogen_is": "a hydroxyl", "hydrogen": [{"nearest_O_Å": 0.969, "next_O_Å": 2.5, "between_those_O_Å": 3.24, "nearest_O's_metals": "Ga at 1.88 Å (4 O), Ga at 2.20 Å (4 O), Zn at 2.22 Å (5 O)", "Bader_charge_e": 0.59}], "trapped_electrons": {"of_the_highest_filled_level": "In with 4 O has 24% (and gains 0.73 e), Ga with 4 O has 15% (and gains 0.37 e)", "closest_of_those_metals": "In–Ga at 2.64 Å, against 3.01 in the perfect film"}, "H's_wavenumbers_cm⁻¹": [3686, 928, 552], "film's_change": {"furthest_move": "O by 1.51 Å", "move_over_0.5_Å": "1 O", "bonds_broken": "1 In–O", "bonds_made": "1 Zn–O"}, "atoms_within_3.5_Å_xyz": "H 0.00 0.00 0.00; O -0.13 0.88 0.38; Ga 1.04 1.23 1.81; O 0.26 -2.28 1.00; Zn -1.68 0.32 1.87; O -1.62 0.81 -1.79; O -0.10 -1.97 -1.71; O -2.28 -1.21 0.85; Ga -0.74 2.37 -1.14; Ga -0.56 -0.42 -2.66; O 1.10 0.40 -2.63; O 0.12 -0.03 2.90; Ga 1.86 -2.45 0.17; In -1.43 -2.85 -0.28; O 2.75 1.25 1.23; O 2.75 -1.67 -1.24", "formation_energy_eV": {"r²SCAN": 0.59, "HSE06": 0.34, "DD-PBE0": -0.1, "HISS": 0.07, "HSE06, relaxed": 0.31}, "notes": ["The film doesn't go back once this form is undone, but in r²SCAN stays 0.54 eV over where it began, which could hide a gain of its own."]}, {"hydrogen_is": "a hydroxyl", "hydrogen": [{"nearest_O_Å": 0.978, "next_O_Å": 2.2, "between_those_O_Å": 2.97, "nearest_O's_metals": "Zn at 1.95 Å (4 O), Zn at 2.20 Å (4 O), In at 2.24 Å (5 O)", "Bader_charge_e": 0.6}], "trapped_electrons": {"of_the_highest_filled_level": "In with 3 O has 31% (and gains 0.86 e), Zn with 4 O has 10% (and gains 0.13 e)", "closest_of_those_metals": "In–Zn at 2.80 Å, against 3.20 in the perfect film"}, "H's_wavenumbers_cm⁻¹": [3554, 980, 747], "film's_change": {"furthest_move": "O by 1.20 Å", "move_over_0.5_Å": "1 O and 1 Zn", "bonds_broken": "1 In–O and 1 Zn–O", "bonds_made": "1 Zn–O"}, "atoms_within_3.5_Å_xyz": "H 0.00 0.00 0.00; O 0.16 0.77 -0.57; O 0.33 -0.45 2.13; O -2.09 0.45 1.02; Zn 2.09 1.04 -0.73; O -1.29 -1.34 -1.73; In -1.08 2.29 0.52; Zn -0.98 0.49 -2.44; Ga -1.42 -0.30 2.61; Ga 1.57 0.99 2.49; Ga -0.01 -2.63 -1.94; O 2.44 1.92 1.03; O 0.23 2.40 2.24; O 0.39 -3.35 -0.29; O -2.61 1.39 -1.65; Zn 1.57 -1.96 2.32; O 3.33 -0.49 -0.71; Ga -3.44 0.52 -0.21", "formation_energy_eV": {"r²SCAN": 0.7, "HSE06": 0.47, "DD-PBE0": 0.06, "HISS": 0.27, "HSE06, relaxed": 0.37}, "notes": ["Here, in r²SCAN, the highest filled level lies over the conduction edge or within 0.3 eV of it, so in a larger cell the band may take its electrons."]}, {"hydrogen_is": "a hydroxyl", "hydrogen": [{"nearest_O_Å": 0.976, "next_O_Å": 2.3, "between_those_O_Å": 3.12, "nearest_O's_metals": "Zn at 1.95 Å (4 O), Zn at 2.08 Å (4 O), In at 2.46 Å (5 O)", "Bader_charge_e": 0.6}], "trapped_electrons": {"of_the_highest_filled_level": "In with 3 O has 19% (and gains 0.60 e), In with 5 O has 18% (and gains 0.50 e)", "closest_of_those_metals": "In–In at 2.77 Å, against 3.95 in the perfect film"}, "H's_wavenumbers_cm⁻¹": [3574, 928, 743], "film's_change": {"furthest_move": "In by 1.48 Å", "move_over_0.5_Å": "1 In, 2 O and 1 Zn", "bonds_broken": "3 In–O, 1 Ga–O and 1 Zn–O", "bonds_made": "1 In–O and 1 Zn–O"}, "atoms_within_3.5_Å_xyz": "H 0.00 0.00 0.00; O 0.24 0.62 -0.71; O 0.53 -0.56 2.16; Zn 2.18 0.84 -0.60; Zn -0.84 0.09 -2.41; O -1.20 -1.64 -1.65; O -2.29 -0.61 1.21; Ga -1.20 -0.50 2.68; In -0.84 2.83 -0.97; O -2.39 1.21 -1.58; Ga -3.15 0.26 -0.11; Ga 1.75 0.86 2.63; O 2.61 1.72 1.10; Ga 0.12 -2.89 -1.83; O 0.56 2.33 2.50", "formation_energy_eV": {"r²SCAN": 0.83, "HSE06": 0.49, "DD-PBE0": 0.03, "HISS": 0.13, "HSE06, relaxed": 0.45}, "notes": ["The film doesn't go back once this form is undone, but in r²SCAN stays 0.71 eV over where it began, which could hide a gain of its own."]}], "that_level_with_the_lower_of_H⁻_and_a_hydroxyl_beside_two_trapped_electrons_eV": {"r²SCAN": 0.73, "HSE06": 0.52, "DD-PBE0": 0.08, "HISS": 0.15, "HSE06, relaxed": 0.49}, "methods_agree_on_that_one's_sign": true, "notes": ["The defect was undone at 65 minima of charge +1, and the film gained under 0.05 eV at each."], "run_times": ["rough r²SCAN relaxations of a search, in our DFT code, 58 runs (171 to 172 atoms): 40 to 593 s each on 8 vCPUs (AMD EPYC).", "r²SCAN single points at the search's sites, with the search for lower states, in our DFT code, 5 runs (172 atoms): 12 to 105 s each on one H200.", "r²SCAN single points at the search's sites, with the search for lower states, in our DFT code (172 atoms): 15 s on one H100.", "rough r²SCAN relaxations of a search, in our DFT code, 22 runs (172 atoms): 16 to 64 s each on one H200.", "r²SCAN relaxation and single point, in our DFT code, 10 runs (171 to 172 atoms): 12 to 21 s each on one H200.", "single points in HSE06, DD-PBE0, HISS, with the search for lower states, in our DFT code, 20 runs (171 to 172 atoms): 37 to 64 s each on one H200.", "HSE06 relaxation and single point, in our DFT code, 10 runs (171 to 172 atoms): 20 to 32 s each on one H200.", "single points in HSE06, DD-PBE0, HISS, with the search for lower states, in our DFT code, 7 runs (172 atoms): 40 to 59 s each on one H100.", "single points in r²SCAN, HSE06, DD-PBE0, HISS, with the search for lower states, in our DFT code (171 atoms): 122 s on one H200.", "single points in HSE06, with the search for lower states, in our DFT code (171 atoms): 40 s on one H200.", "the whole cell's rough r²SCAN force constants, by finite differences, in our DFT code, 18 runs (172 atoms): 119 to 172 s each on one H200.", "r²SCAN saddle search and single point, in our DFT code, 11 runs (172 atoms): 13 to 17 s each on one H200.", "HSE06 saddle search and single point, in our DFT code, 10 runs (172 atoms): 24 to 47 s each on one H200.", "HSE06 saddle search and single point, in our DFT code, 4 runs (172 atoms): 25 to 38 s each on one H100.", "the molecule H₂ in each method, in our DFT code (2 atoms): 43 s on one H200.", "r²SCAN saddle search and single point, in our DFT code, 3 runs (172 atoms): 216 to 425 s each on 8 vCPUs (AMD EPYC).", "the whole cell's rough r²SCAN force constants, by finite differences, in our DFT code, 3 runs (172 atoms): 133 to 151 s each on one H100.", "r²SCAN force constants by finite differences, in our DFT code, 7 runs (172 atoms): 12 to 20 s each on one H200.", "r²SCAN force constants by finite differences, in our DFT code, 2 runs (172 atoms): 13 to 18 s each on one H100.", "rough r²SCAN relaxations of a search, in our DFT code, 105 runs (171 to 172 atoms): 78 to 3,089 s each on 4 vCPUs (AMD EPYC, Intel Xeon).", "r²SCAN relaxation and single point, in our DFT code, 6 runs (171 to 172 atoms): 148 to 216 s each on 8 vCPUs (AMD EPYC, Intel Xeon).", "HSE06 relaxation and single point, in our DFT code, 3 runs (172 atoms): 25 to 42 s each on one H100.", "r²SCAN force constants by finite differences, in our DFT code, 3 runs (172 atoms): 323 to 333 s each on 8 vCPUs (AMD EPYC)."]}